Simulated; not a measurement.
{"material": "amorphous SiO₂/largely crystalline HfO₂ with an oxide layer of 75% Ac and 25% Pb", "family": "dipole layers between amorphous silica and largely crystalline hafnia", "design": {"dopant": "Pb", "codopant": "Ac", "share": 75}, "added_cations_1e14_per_cm2": {"Ac": 5.44, "Pb": 1.81}, "method": "Learned potentials made this structure. NEP89 quenched the two films, and PET-MAD relaxed them, and then, with every mass set to 25 u, melted the middle of the stack at 5000 K, held it at 3200 K for 4.5 ps, cooled it to 1400 K in 9 ps and then to 100 K, and relaxed it. r²SCAN at 500 eV (PAW, Γ point, dipole correction) then relaxed it for up to 12 steps, towards 0.12 eV/Å. Atoms tagged 0 stayed where the potentials put them, and those tagged 2 moved as one body. The undoped stacks' and crystalline oxides' values were calculated beforehand in the DFT code, with the same PAW files. A threshold shift is the vacuum step of a blank, which is the same stack with a layer of HfO₂, less this stack's.", "check_against_measurements": "This method missed its check: for six elements, differences between mean shifts were 0.32 V off, where 0.25 was allowed and predicting no change gives 0.44. That supports a large change's direction, and not its size. The other quantities are unchecked. No measured shift was compared for Ac. No measured shift was compared for Pb.", "limits": "There is no silicon channel, gate metal or fixed charge, and the layer was put at the interface by hand. The potentials have no explicit long-range electrostatics. PET-MAD's energies favour large dipoles more than r²SCAN's do, so it probably exaggerates differences between layers. The slab's free faces can set its gap. The melt's height is fixed by an assumed volume for each oxide, which the added thickness mostly repeats.", "note": "This is one small glass. Its step scatters from glass to glass by 0.6 to 1.2 V, depending on the layer, so only the mean of many is a prediction. A state's shares are as the DFT code divides it among the atoms, and another division would give other shares.", "zero_of_the_shifts": "The blank only adds HfO₂ to HfO₂, which should shift nothing, yet its vacuum step lies 0.26 ± 0.05 V from that of the stack with no layer, for an unknown cause. So the zero of these shifts is unsure by about that much, and those from the blank were mostly more negative than the measured ones.", "threshold_shift_of_all_cells_V": {"mean": -0.815, "standard_error": 0.072, "cells": 127, "mean_from_the_stack_with_no_layer": -0.549}, "r2SCAN": {"vacuum_step_hafnia_less_silica_eV": 0.023, "slab_gap_eV": 3.812, "highest_filled_state_shares": {"Si": 0.02, "O": 0.78, "Hf": 0.01, "Ac": 0.01, "Pb": 0.18}, "lowest_empty_state_shares": {"Si": 0.0, "O": 0.49, "Hf": 0.5, "Ac": 0.0, "Pb": 0.0}, "threshold_shift_V": -0.419, "largest_force_left_eV_per_angstrom": 0.09, "dopants": {"Ac": {"effective_coordination_number": 6.33, "oxygen_bond_angstrom": 2.591, "share_of_its_oxygens_on_Si": 0.43, "share_of_its_oxygens_on_Hf": 0.64}, "Pb": {"effective_coordination_number": 2.98, "oxygen_bond_angstrom": 2.279, "share_of_its_oxygens_on_Si": 0.8, "share_of_its_oxygens_on_Hf": 0.2}}, "Si_O_Si_bridges": 41, "oxygens_on_one_Si": 14, "O_O_bonds": 0}, "structure_from_the_learned_potentials": {"cell_angstrom": [10.5, 10.5, 31.0], "elements": "Si O O Si Si Si Si O O Si Si O Si O O O O O O Si O O Si O O O O Si O Si O Si O O O O O O Si O O O Si O Si O Si Si O Si O Si Si O O Si O O O O O O O Si O Si O O O O O O O O O O Hf O O O O O O Hf Hf O Hf Hf Hf Hf O Hf O O Hf Hf Hf O O O O O O Hf Hf O O O O O O O Hf O O Hf O O O O O Hf O Hf O O O O O O O Hf O Hf O Hf Hf O O O Hf O Hf Hf O Ac Pb O O O O Pb O O O Ac O Ac O Ac O Ac Ac", "tags": "1110011111001010100011011001101010001010101110000111001010011011011101011112112112111111121112112111212211211121221112212111221212211211211122111111111111111111111", "positions_angstrom": [[7.889, 9.51, 17.314], [4.095, 4.965, 10.602], [2.299, 9.612, 11.317], [3.596, 3.694, 6.714], [5.059, 10.08, 8.534], [7.868, 2.222, 12.223], [1.184, 4.982, 13.307], [1.659, 8.648, 13.745], [8.288, 0.768, 11.601], [1.215, 8.834, 12.226], [6.963, 6.134, 8.301], [6.933, 4.547, 8.592], [9.241, 10.117, 11.068], [4.485, 0.013, 5.324], [6.534, 1.976, 13.068], [4.47, 0.942, 7.838], [4.57, 10.062, 12.578], [0.477, 1.61, 7.981], [4.698, 9.013, 7.386], [1.615, 8.083, 7.173], [2.755, 5.318, 12.885], [10.222, 5.985, 9.448], [4.222, 6.594, 6.667], [0.873, 3.532, 13.977], [7.9, 3.309, 10.97], [10.227, 4.294, 7.323], [6.672, 10.283, 8.7], [3.889, 9.185, 11.402], [5.059, 7.832, 14.436], [5.058, 1.201, 6.321], [9.09, 2.741, 13.136], [3.952, 9.093, 5.922], [10.141, 0.131, 9.839], [4.401, 7.62, 5.386], [2.312, 8.982, 5.964], [0.42, 6.954, 7.1], [0.788, 6.116, 14.342], [8.428, 6.353, 7.599], [4.166, 3.507, 9.823], [5.656, 6.439, 7.409], [10.259, 9.637, 12.253], [4.059, 3.789, 8.262], [6.09, 6.936, 13.564], [3.241, 2.43, 10.591], [7.14, 3.227, 9.522], [4.502, 2.638, 5.87], [7.608, 0.792, 7.802], [0.862, 3.185, 7.798], [8.03, 2.126, 8.673], [7.653, 7.518, 11.019], [7.293, 6.49, 14.51], [10.339, 6.228, 11.012], [9.959, 5.845, 7.84], [2.048, 3.235, 6.698], [8.382, 8.87, 10.548], [10.395, 0.1, 8.235], [6.885, 6.913, 9.742], [1.39, 3.783, 9.225], [3.802, 5.15, 6.066], [4.5, 9.591, 9.955], [6.738, 7.842, 12.315], [8.996, 0.065, 7.372], [8.487, 8.283, 18.209], [3.964, 5.911, 11.901], [0.916, 9.347, 7.974], [10.042, 2.618, 14.438], [5.645, 2.797, 9.997], [3.845, 7.523, 11.599], [6.688, 1.162, 6.486], [0.389, 4.937, 11.854], [2.917, 7.122, 7.582], [8.849, 6.558, 11.609], [3.561, 0.107, 21.568], [0.736, 0.465, 21.22], [4.118, 7.34, 18.975], [6.905, 0.318, 25.676], [8.773, 7.22, 20.131], [5.425, 9.105, 20.199], [8.835, 6.094, 24.036], [1.76, 2.89, 20.796], [6.877, 1.19, 19.652], [10.099, 4.053, 23.295], [1.721, 6.303, 17.757], [9.756, 1.026, 19.65], [10.451, 7.226, 17.619], [6.648, 3.516, 20.992], [4.382, 9.337, 18.431], [5.425, 7.019, 20.776], [0.384, 2.434, 22.41], [5.432, 5.894, 24.546], [8.963, 5.493, 21.272], [5.661, 2.633, 22.821], [4.159, 5.438, 20.829], [3.745, 9.485, 24.504], [6.886, 10.207, 20.959], [0.022, 5.974, 22.685], [7.771, 7.672, 23.33], [4.318, 2.582, 21.252], [9.38, 2.833, 18.586], [6.868, 6.328, 19.59], [6.817, 4.895, 25.52], [8.038, 9.371, 15.713], [0.537, 7.595, 23.8], [5.665, 9.936, 24.486], [2.305, 7.282, 19.987], [7.248, 8.164, 21.419], [7.579, 2.76, 23.586], [6.076, 6.421, 22.703], [7.022, 3.77, 18.287], [3.118, 7.787, 21.784], [2.157, 2.557, 23.421], [2.509, 9.379, 19.308], [2.909, 0.629, 23.249], [6.23, 7.964, 24.656], [0.581, 8.561, 16.312], [2.512, 0.799, 20.055], [9.193, 6.462, 16.283], [6.55, 0.35, 22.869], [4.791, 4.181, 23.523], [4.125, 3.591, 18.37], [3.678, 6.625, 25.048], [2.94, 4.35, 21.869], [3.86, 1.405, 15.146], [4.218, 3.133, 16.407], [8.713, 9.351, 23.947], [10.057, 0.886, 23.391], [9.289, 5.64, 18.773], [9.069, 2.481, 25.626], [0.263, 7.789, 19.593], [2.005, 5.72, 23.014], [4.625, 1.371, 24.072], [7.976, 2.317, 17.142], [9.592, 7.734, 21.939], [8.347, 1.01, 24.507], [3.689, 9.236, 16.497], [10.375, 9.47, 22.684], [8.471, 4.137, 24.721], [9.381, 2.537, 20.979], [1.45, 5.518, 20.642], [8.874, 10.032, 20.724], [2.628, 7.753, 23.804], [1.623, 9.684, 23.552], [8.32, 4.082, 19.998], [5.416, 2.651, 19.532], [4.174, 0.916, 18.854], [9.492, 7.847, 14.422], [4.313, 1.96, 12.72], [9.126, 3.116, 15.731], [4.651, 4.98, 15.895], [6.271, 9.52, 17.505], [6.124, 2.043, 16.482], [1.027, 2.49, 10.868], [0.819, 7.439, 11.446], [0.061, 1.147, 14.745], [2.229, 2.926, 16.602], [1.727, 0.458, 16.186], [5.296, 5.722, 12.812], [6.963, 5.979, 16.978], [0.994, 1.155, 18.627], [1.278, 3.973, 18.48], [8.659, 0.416, 17.774], [5.552, 10.229, 14.984], [2.897, 7.078, 15.47]]}, "structure_after_r2SCAN": {"cell_angstrom": [10.5, 10.5, 31.0], "elements": "Si O O Si Si Si Si O O Si Si O Si O O O O O O Si O O Si O O O O Si O Si O Si O O O O O O Si O O O Si O Si O Si Si O Si O Si Si O O Si O O O O O O O Si O Si O O O O O O O O O O Hf O O O O O O Hf Hf O Hf Hf Hf Hf O Hf O O Hf Hf Hf O O O O O O Hf Hf O O O O O O O Hf O O Hf O O O O O Hf O Hf O O O O O O O Hf O Hf O Hf Hf O O O Hf O Hf Hf O Ac Pb O O O O Pb O O O Ac O Ac O Ac O Ac Ac", "tags": "1110011111001010100011011001101010001010101110000111001010011011011101011112112112111111121112112111212211211121221112212111221212211211211122111111111111111111111", "positions_angstrom": [[8.17, 9.438, 17.254], [4.168, 4.976, 10.543], [2.376, 9.632, 11.301], [3.596, 3.694, 6.714], [5.059, 10.08, 8.534], [7.958, 2.223, 12.227], [1.345, 4.94, 13.258], [1.743, 8.574, 13.673], [8.35, 0.759, 11.598], [1.292, 8.825, 12.177], [6.963, 6.134, 8.301], [6.933, 4.547, 8.592], [9.287, 10.1, 11.064], [4.485, 0.013, 5.324], [6.66, 1.948, 13.12], [4.47, 0.942, 7.838], [4.669, 10.031, 12.57], [0.477, 1.61, 7.981], [4.698, 9.013, 7.386], [1.615, 8.083, 7.173], [2.91, 5.28, 12.842], [10.253, 5.972, 9.428], [4.222, 6.594, 6.667], [1.058, 3.449, 13.831], [7.914, 3.305, 10.969], [10.227, 4.294, 7.323], [6.672, 10.283, 8.7], [3.957, 9.174, 11.408], [5.286, 7.709, 14.478], [5.058, 1.201, 6.321], [9.229, 2.732, 13.073], [3.952, 9.093, 5.922], [10.172, 0.127, 9.831], [4.401, 7.62, 5.386], [2.312, 8.982, 5.964], [0.42, 6.954, 7.1], [0.981, 6.009, 14.363], [8.428, 6.353, 7.599], [4.178, 3.493, 9.821], [5.656, 6.439, 7.409], [10.323, 9.604, 12.217], [4.059, 3.789, 8.262], [6.271, 6.823, 13.554], [3.236, 2.439, 10.575], [7.146, 3.228, 9.53], [4.502, 2.638, 5.87], [7.608, 0.792, 7.802], [0.862, 3.185, 7.798], [8.03, 2.126, 8.673], [7.732, 7.504, 11.012], [7.491, 6.302, 14.429], [10.432, 6.226, 10.982], [9.959, 5.845, 7.84], [2.048, 3.235, 6.698], [8.423, 8.866, 10.514], [10.395, 0.1, 8.235], [6.923, 6.901, 9.75], [1.39, 3.783, 9.225], [3.802, 5.15, 6.066], [4.527, 9.572, 9.942], [6.877, 7.826, 12.349], [8.996, 0.065, 7.372], [8.8, 8.245, 18.173], [4.088, 5.901, 11.858], [0.916, 9.347, 7.974], [10.236, 2.538, 14.332], [5.655, 2.771, 9.975], [3.939, 7.512, 11.572], [6.688, 1.162, 6.486], [0.512, 4.958, 11.824], [2.917, 7.122, 7.582], [8.944, 6.549, 11.579], [3.891, 0.082, 21.486], [1.039, 0.402, 21.147], [4.444, 7.274, 18.884], [7.274, 0.268, 25.612], [9.095, 7.167, 20.092], [5.737, 9.042, 20.146], [9.204, 6.045, 23.971], [2.118, 2.811, 20.725], [7.167, 1.131, 19.606], [10.468, 4.004, 23.23], [2.005, 6.25, 17.744], [10.04, 0.974, 19.58], [10.692, 7.141, 17.567], [6.991, 3.453, 20.939], [4.684, 9.281, 18.373], [5.736, 6.965, 20.724], [0.745, 2.381, 22.336], [5.802, 5.845, 24.481], [9.292, 5.449, 21.232], [6.027, 2.594, 22.748], [4.522, 5.356, 20.749], [4.114, 9.436, 24.439], [7.202, 10.142, 20.895], [0.394, 5.922, 22.613], [8.141, 7.623, 23.265], [4.669, 2.553, 21.214], [9.626, 2.759, 18.514], [7.192, 6.271, 19.557], [7.186, 4.846, 25.455], [8.284, 9.304, 15.648], [0.906, 7.546, 23.735], [6.034, 9.887, 24.421], [2.606, 7.198, 19.864], [7.577, 8.113, 21.37], [7.948, 2.711, 23.522], [6.412, 6.381, 22.64], [7.283, 3.712, 18.251], [3.457, 7.715, 21.695], [2.526, 2.508, 23.356], [2.799, 9.295, 19.253], [3.278, 0.58, 23.184], [6.6, 7.915, 24.591], [0.853, 8.459, 16.274], [2.797, 0.702, 19.969], [9.394, 6.407, 16.259], [6.92, 0.3, 22.804], [5.16, 4.132, 23.458], [4.366, 3.486, 18.329], [4.048, 6.576, 24.983], [3.304, 4.285, 21.804], [4.119, 1.376, 15.027], [4.46, 3.052, 16.356], [9.083, 9.302, 23.882], [10.427, 0.836, 23.326], [9.604, 5.571, 18.733], [9.439, 2.432, 25.561], [0.567, 7.728, 19.54], [2.375, 5.671, 22.949], [4.994, 1.322, 24.008], [8.222, 2.25, 17.088], [9.934, 7.69, 21.892], [8.716, 0.961, 24.442], [3.948, 9.227, 16.459], [10.742, 9.416, 22.628], [8.84, 4.088, 24.656], [9.753, 2.518, 20.904], [1.779, 5.454, 20.609], [9.181, 9.981, 20.653], [2.998, 7.704, 23.739], [1.993, 9.635, 23.487], [8.631, 4.047, 19.937], [5.719, 2.608, 19.468], [4.465, 0.842, 18.794], [9.681, 7.727, 14.355], [4.433, 1.942, 12.76], [9.357, 3.004, 15.651], [4.854, 4.9, 15.858], [6.555, 9.404, 17.462], [6.359, 1.95, 16.492], [1.056, 2.456, 10.869], [0.907, 7.456, 11.342], [0.291, 1.073, 14.575], [2.479, 2.864, 16.516], [1.944, 0.369, 16.101], [5.447, 5.687, 12.714], [7.143, 5.941, 16.947], [1.269, 1.087, 18.554], [1.552, 3.876, 18.446], [8.918, 0.355, 17.698], [5.825, 10.146, 14.936], [3.091, 7.004, 15.48]]}, "run_times": ["melt and quench of 2 cells with the learned potential PET-MAD, 64 runs (163 atoms): 2,033 to 6,212 s each on 4 vCPUs (AMD EPYC, Intel Xeon).", "r²SCAN relaxation, 128 runs (163 atoms): 341 to 1,994 s each on 16 vCPUs (AMD EPYC, Intel Xeon).", "HSE06 single point, 4 runs (163 atoms): 802 to 1,280 s each on 16 vCPUs (AMD EPYC, Intel Xeon)."]}